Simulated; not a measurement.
{"step": "CH2C* → CHC* + H*", "face": "NiSi₂(111)", "about": "Part of a network of reactions for the thermal atomic layer deposition of NiSi2 on itself. The slab was cut from the crystal at rev-vdW-DF2's lattice (a = 5.437 Å), and is 10.9 Å thick, with its lowest 50% of atoms held and Si outermost. In rev-vdW-DF2 it had the lowest surface energy of 18 endings of 9 low-index faces that aren't polar, each in its smallest cell, at chemical potentials midway between those of the film's equilibria with its two neighbouring solids. In rev-vdW-DF2's tests of this slab with Cl, CO and an adatom, a finer k-mesh than the energies' moved an energy of adsorption by up to 0.02 eV (2.5%), a wider cell (where the site was the same) by 0.009 eV (1.1%), and more held layers by 0.01 eV (1.2%), where the percentages are of those energies' mean size.", "method": "Plane-wave PAW DFT in our DFT code. rev-vdW-DF2 made the structures and vibrations, from starts that learned potentials proposed, and r²SCAN+rVV10, optB88-vdW and RPBE are single points on those structures. optB88-vdW is close kin to rev-vdW-DF2, so their agreement shows little, and RPBE has no dispersion, so it binds large fragments too weakly. A star marks what is adsorbed. Each fragment is alone in its cell on a clean face, where a film that grows is crowded and rough. Energies are electronic, with no zero-point energy unless they say so. The slab is Ni36Si72, with its lowest 54 atoms held, in a cell of 1.15 nm² by 27.5 Å, with a dipole correction. Its k-mesh is 2×2 shifted for structures and 3×3 shifted for energies, which are extrapolated from a Gaussian smearing of 0.2 eV. Each energy had a search for lower electronic states. rev-vdW-DF2's also tested for a magnet, and the other methods have spin only where it found one. Wavenumbers are with the slab held still, so by the reduced mass the stretch of a bond to one of its atoms is too low, by up to about half where that atom is much the lighter. Reactants and products are each at their lowest found, and apart, from runs that aren't among those timed here. Atoms count as bonded within 1.22 times the sum of their covalent radii plus 0.1 Å, and hollows of different stacking aren't told apart.", "search": "The learned potential PET-MAD began 18 scans and 40 guesses with the bonds half made, and refined the lowest, which it also tried at 24 other places. Another learned potential climbed from 32 copies of the lowest tops. DFT tried 4 of the lowest paths, and a lower one may exist. Moves between sites and conformers are taken to be faster than the step. One calculator jumped between all these structures, which is the likely cause of any warning on its trajectory's energy.", "known_errors": ["Against 15 barriers of small molecules on Ru, Rh, Ir and NiAl, derived from measurements (three are those of functionals that match molecular beams, one of them RPBE), the mean absolute error was 0.41 eV (46% of the mean size) in rev-vdW-DF2, 0.50 (55%) in r²SCAN+rVV10, 0.35 (39%) in optB88-vdW and 0.16 (18%) in RPBE. On average rev-vdW-DF2 put the 7 from the gas 0.56 eV (77%) too low, the 5 splittings on the surface 0.29 eV (31%) too low and the 3 recombinations 0.28 eV (22%) too high. In rev-vdW-DF2, 29 differences between them of over 0.2 eV (0.87 on average) were 58% off, and 86% had the right sign. So rev-vdW-DF2 missed our pass mark (0.2 eV and 25%, with differences under 50% off and 85% right in sign). RPBE met it. Trends between faces are barely tested. No measured case had a halogen, a precursor or a large ligand, or was on Mo or a silicide.", "A random 162 steps were searched again on PET-MAD alone, about three times as hard and from another seed. In rev-vdW-DF2 its top was over 0.1 eV lower (about 14% of a typical barrier) in 24, and that much higher in 11. Only 10 of the lower ones were converged saddles that lead to the products, and those were at most 0.5 eV lower.", "As a test of the program alone, VASP made r²SCAN+rVV10 single points on the same structures for 1099 steps of smaller fragments without spin. Its barriers differed from our DFT code's by a mean 0.004 eV (0.6% of their mean size), and by at most 0.03."], "outcome": "The top is a saddle that was converged on DFT's forces, with a negative curvature along its mode. DFT relaxations from its two sides gave the structures before and after it. Those could stop at 0.05 eV/Å, so either may be a shelf and no true minimum.", "top_above_the_reactants_eV": {"rev-vdW-DF2": 1.49, "r²SCAN+rVV10": 1.44, "optB88-vdW": 1.45, "RPBE": 1.41, "range": "0.08 eV, 6% of their mean size (0.05 eV without RPBE)"}, "reaction_energy_eV": {"rev-vdW-DF2": 0.66, "r²SCAN+rVV10": 0.55, "optB88-vdW": 0.64, "RPBE": 0.67, "range": "0.12 eV, 19% of their mean size (0.11 eV without RPBE)", "signs": "agree"}, "rates": {"about": "By transition-state theory, at kT/h over the highest in free energy of the top and the two sides, with no tunnelling, diffusion or count of equivalent paths. Where two fragments meet, a constant is per site, and is to be multiplied by both coverages. The adsorbate's atoms vibrate harmonically on a rigid slab, with imaginary modes and those under 50 cm⁻¹ raised to that, which understates the entropy of what is loosely bound.", "°C": [200, 300, 400], "forward": {"rev-vdW-DF2_zero_point_change_to_the_top_eV": -0.2, "rev-vdW-DF2_prefactor_over_the_top_at_300_°C_per_s": "5.9e+13", "log10_rate_constant_per_s": {"rev-vdW-DF2": [-0.1, 2.4, 4.2], "r²SCAN+rVV10": [0.4, 2.9, 4.6], "optB88-vdW": [0.3, 2.8, 4.5], "RPBE": [0.7, 3.1, 4.8], "range": [0.8, 0.7, 0.6], "range_without_RPBE": [0.5, 0.5, 0.4]}}, "backward": {"rev-vdW-DF2_zero_point_change_to_the_top_eV": -0.08, "rev-vdW-DF2_prefactor_over_the_top_at_300_°C_per_s": "2.9e+13", "log10_rate_constant_per_s": {"rev-vdW-DF2": [5.4, 6.9, 7.9], "r²SCAN+rVV10": [4.7, 6.3, 7.4], "optB88-vdW": [5.6, 7.1, 8.1], "RPBE": [6.3, 7.6, 8.6], "range": [1.6, 1.3, 1.2], "range_without_RPBE": [0.9, 0.8, 0.7]}}}, "in_rev-vdW-DF2": {"apart": {"CH2C*": "C to 1 Ni and 2 Si; C to 1 Si", "CHC*": "C to 1 Ni and 1 Si; C to 1 Si", "H*": "H to 1 Si"}, "along_the_path": {"before": {"eV_against_the_top_on_the_structures_mesh": -1.12, "parting_C2–H4_Å": 1.09, "bonded": "C to 1 Ni and 1 Si"}, "top": {"eV_against_the_top_on_the_structures_mesh": 0.0, "parting_C2–H4_Å": 1.48, "bonded": "C to 1 Si; H to 1 Si"}, "after": {"eV_against_the_top_on_the_structures_mesh": -0.71, "parting_C2–H4_Å": 3.95, "bonded": "C to 1 Si; H to 1 Si"}}, "at_the_top": {"bonds_to_the_slab_Å": {"C1–Si(s)": [1.81], "H4–Si(s)": [1.69]}, "own_bonds_Å": {"C1–C2": 1.26, "C2–H3": 1.08}, "bader_charge_e": -1.07, "bader_charges_e": {"C1": -0.78, "C2": -0.18, "H3": 0.12, "H4": -0.23}, "work_function_eV": {"clean": 4.74, "with_it": 4.68}, "largest_move_of_a_slab_atom_Å": 0.15, "wavenumbers_cm-1": "938i 92 196 288 393 492 565 779 864 1228 1801 3191", "structure_Å": "C1 0.00 0.00 1.71; C2 -0.69 -0.83 2.37; H3 -1.24 -0.97 3.29; H4 -1.04 -2.04 1.61; Si(s) 0.52 0.53 0.05; Si(s) -1.33 -2.72 0.08"}}, "run_times": ["a search for a fragment's poses with the learned potential PET-MAD (112 atoms): 319 s on 16 vCPUs (AMD EPYC).", "a search for a step's saddles with the learned potential PET-MAD (112 atoms): 1,504 s on 16 vCPUs (AMD EPYC).", "rev-vdW-DF2 search for a saddle and its ends in our DFT code, with the learned potential PET-MAD choosing the steps, 2 runs (112 atoms): 769 to 1,036 s each on 16 vCPUs (AMD EPYC).", "rev-vdW-DF2 relaxation of a slab in our DFT code (108 atoms): 33 s on 16 vCPUs (AMD EPYC).", "rev-vdW-DF2 single point on a slab in our DFT code, with a search for lower electronic states, 3 runs (108 to 112 atoms): 26 to 395 s each on 16 vCPUs (AMD EPYC).", "r²SCAN+rVV10 single point on a slab in our DFT code, with a search for lower electronic states, 2 runs (108 to 112 atoms): 128 to 169 s each on 16 vCPUs (AMD EPYC).", "optB88-vdW single point on a slab in our DFT code, with a search for lower electronic states, 2 runs (108 to 112 atoms): 47 to 70 s each on 16 vCPUs (AMD EPYC).", "RPBE single point on a slab in our DFT code, with a search for lower electronic states, 2 runs (108 to 112 atoms): 45 to 54 s each on 16 vCPUs (AMD EPYC).", "searches for saddles and their ends with a learned potential, and not DFT (112 atoms): 19 s on one shared H100.", "rev-vdW-DF2 force constants of an adsorbate by finite differences in our DFT code (112 atoms): 358 s on 16 vCPUs (AMD EPYC)."]}